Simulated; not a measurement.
{"reaction": "Mo(iBu)F5 → MoF5 + iBu", "what": "Loss of iBu from pentafluoro(isobutyl)molybdenum as a radical, in the gas", "ligands": {"iBu": "isobutyl"}, "about": "Each species is calculated as one uncharged molecule in vacuum, in its lowest form found, whatever its form in a real solid, liquid or vapour. Molecules are chosen to fill series, and some have never been made.", "series": ["Loss of X from MoF5X as a radical, in the gas"], "method": {"program": "The DFT code, in Gaussian basis sets, with all electrons and scalar relativity (X2C).", "structures": "Shapes, conformers and spins were searched with the learned potential OrbMol-v2. The lowest few of each spin were then relaxed in PBE0-D3(BJ), which also gave the harmonic vibrations. That used x2c-TZVPPall on C and H, and the energies' basis on other atoms.", "energies": "Single points on those structures, each with a search for lower electronic states, in x2c-TZVPPall (quadruple zeta from K on) with added diffuse functions, and with no counterpoise correction. Open shells are unrestricted, and so is a singlet where that lowers it. Each species has the spin that is lowest in ωB97M-V, which is the main method. ωB97M(2) is a double hybrid. Its second-order term can fail badly for a partly filled d shell, above all in the first row.", "CCSD(T)": "On restricted Hartree–Fock orbitals, in x2c-TZVPPall, plus MP2's change on going to x2c-QZVPPall with added diffuse functions. Hf to Hg instead have cc-pwCVTZ-PP and cc-pwCVQZ-PP, with core potentials. The valence is correlated, with any shells just under it, and the rest is frozen. It isn't extrapolated to a complete basis.", "thermal_terms": "An ideal gas at 1 bar, of rigid rotors with PBE0-D3(BJ)'s unscaled harmonic vibrations. The entropy of modes under about 100 cm⁻¹ is damped by Grimme's formula. Only one conformer counts, so entropies and free energies of floppy molecules are rough. All the methods share these terms, and the spin–orbit shift.", "charges_and_bond_orders": "Intrinsic charges and spin populations come from the DFT code's own form of intrinsic atomic orbitals, and bond orders are Wiberg–Mayer indices in similar orbitals.", "spin_orbit_coupling": "Its shift is that of self-consistent two-component PBE0, in a triple-zeta basis with spin–orbit core potentials on heavy atoms. A light degenerate radical has its first-order lowering instead, and a free F, Cl or Br atom has its hydride's shift plus that lowering (an atom's from the DFT code's built-in PBE atom)."}, "check_against_measurements": "On 30 measured transition metals' bond enthalpies (nearly all to F, Cl or methyl, and none of them to Zr or Hf), ωB97M-V is off by a mean of 18 kJ/mol (4.8%), and passes the marks that were set beforehand. Its changes between like molecules are 23% off, and 47 of the 49 clear ones have the right sign. The other methods' mean errors are PBE0-D3(BJ) 3.7%, r²SCAN-D4 6.2%, ωB97M(2) 5.3%, CCSD(T) 3.8% on 25. CCSD(T)'s leaves out 1 case with a free Cu atom or opposed spins, withheld by a rule made after this check showed that such values can be far off.", "check_of_the_search": "Of 139 random reactions that were searched again, with 2.5 times the effort and other random starts, 0 of 263 species and 2 of 32 saddles came out over 4 kJ/mol lower. The largest fall in a barrier was 41 kJ/mol (13%). The reaction enthalpies moved by a mean of 0.1 kJ/mol (0.04%). That leaves out 1 whose repeat hadn't ended.", "products_less_reactants": {"enthalpy_at_298_K_kJ_per_mol": {"ωB97M-V": 102.9, "PBE0-D3(BJ)": 105.4, "r²SCAN-D4": 125.8, "ωB97M(2)": 117.4, "CCSD(T)": 122.6}, "agreement": "The 5 values agree on its sign. They span 23 kJ/mol, or 22% of ωB97M-V's.", "its_parts_kJ_per_mol": {"ωB97M-V electronic energy": 118.1, "spin–orbit shift": -1.0, "PBE0-D3(BJ) zero-point energy": -19.2, "heating to 298 K": 5.1}, "PBE0-D3(BJ)_entropy_at_298_K_J_per_mol_K": 219, "ωB97M-V_Gibbs_energy_at_1_bar_kJ_per_mol": {"298 K": 38, "500 K": -7, "700 K": -50}, "D3(BJ)_dispersion's_part_of_PBE0's_value_kJ_per_mol": 18.2}, "the_broken_bond_in_PBE0-D3(BJ)": {"ligand": "iBu", "distances_Å": {"Mo–C": 2.117}, "bond_order": 0.86, "relaxed_force_constant_N_per_m": 204, "ligand's_intrinsic_charge_e": 0.02, "ligand's_Bader_charge_e": 0.02, "electronic_energy_to_part_the_unrelaxed_fragments_kJ_per_mol": 230, "their_relaxation_afterwards_kJ_per_mol": {"the rest": -87, "the ligand": -21}}, "repeat_with_ωB97M-V's_structures": {"reaction": {"enthalpy_at_298_K_kJ_per_mol": {"ωB97M-V": 103.6, "PBE0-D3(BJ)": 105.2, "r²SCAN-D4": 125.9, "ωB97M(2)": 118.1}, "change_from_the_first_kJ_per_mol": {"ωB97M-V electronic energy": 0.2, "zero-point energy": 0.6}}}, "ceilings_on_the_rate": {"method": "A rough ceiling, as no path was searched: the equilibrium constant, times the rate at which the two products would rejoin if every collision of hard spheres 5 Å across did so, and at most kT/h. A barrier to rejoining, a change of spin or the need to line up makes the real rate lower, perhaps by powers of ten. It's the forward rate alone, in the high-pressure limit, so a small molecule at a reactor's pressure can be far slower, and a surface far faster. The rates aren't checked against measurements, and an error of 10 kJ/mol changes one 8-fold at 300 °C. The methods share their entropies, whose error can be tenfold too, and isn't in the spread.", "200 °C": {"log10_of_the_rate_per_s": {"ωB97M-V": 9.9, "PBE0-D3(BJ)": 9.6, "r²SCAN-D4": 7.3, "ωB97M(2)": 8.3, "CCSD(T)": 7.7}, "spread_across_methods_in_powers_of_ten": 2.5, "in_ωB97M-V": {"set_by": "the products' parting", "ΔH_kJ_per_mol": 103, "log10_of_the_prefactor_of_exp(−ΔH/RT)_per_s": 21.2}}, "300 °C": {"log10_of_the_rate_per_s": {"ωB97M-V": 11.8, "PBE0-D3(BJ)": 11.6, "r²SCAN-D4": 9.7, "ωB97M(2)": 10.5, "CCSD(T)": 10.0}, "spread_across_methods_in_powers_of_ten": 2.1, "in_ωB97M-V": {"set_by": "the products' parting", "ΔH_kJ_per_mol": 102, "log10_of_the_prefactor_of_exp(−ΔH/RT)_per_s": 21.1}}, "400 °C": {"log10_of_the_rate_per_s": {"ωB97M-V": 13.1, "PBE0-D3(BJ)": 13.0, "r²SCAN-D4": 11.4, "ωB97M(2)": 12.0, "CCSD(T)": 11.6}, "spread_across_methods_in_powers_of_ten": 1.8, "in_ωB97M-V": {"set_by": "the products' parting", "ΔH_kJ_per_mol": 101, "log10_of_the_prefactor_of_exp(−ΔH/RT)_per_s": 21.0}}}, "species": [{"species": "Mo(iBu)F5", "name": "pentafluoro(isobutyl)molybdenum", "formula": "C4H9F5Mo", "spin": "singlet", "starts_relaxed": {"by the learned potential": 32, "by DFT, until clearly higher": 3}, "in_PBE0-D3(BJ)": {"bonds_to_the_centre": [{"ligand": "iBu", "count": 1, "distances_Å": {"Mo–C": 2.117}, "bond_order": 0.86, "relaxed_force_constant_N_per_m": 204, "ligand's_intrinsic_charge_e": 0.02}, {"ligand": "F", "count": 3, "distances_Å": {"Mo–F": 1.837}, "bond_order": 0.8, "relaxed_force_constant_N_per_m": 394, "ligand's_intrinsic_charge_e": -0.43}, {"ligand": "F", "count": 2, "distances_Å": {"Mo–F": 1.857}, "bond_order": 0.75, "relaxed_force_constant_N_per_m": 349, "ligand's_intrinsic_charge_e": -0.45}], "angles_degrees": {"C–Mo–F": [77, 80, 83, 124, 139], "F–Mo–F": [79, 81, 82, 84, 86, 91, 122, 128, 145, 149]}, "centre's_charge_e": {"intrinsic": 2.15, "Bader": 2.91}, "dipole_moment_D": 3.97, "highest_filled_level_eV": -8.68, "orbital_gap_eV": 4.28, "zero_point_energy_kJ_per_mol": 354.5, "entropy_at_298_K_J_per_mol_K": 457, "strongest_harmonic_infrared_bands_[cm⁻¹,km/mol]": [[586, 35], [701, 387], [721, 236], [2881, 48], [3053, 43]], "atoms_Å": "Mo 0.000 0.000 0.000; C -1.061 -0.403 -3.664; C -1.055 0.592 -2.511; C -1.685 1.928 -2.880; C -1.695 -0.013 -1.269; H -0.547 0.013 -4.532; H -0.565 -1.333 -3.386; H -2.088 -0.633 -3.954; H 0.016 0.810 -2.312; H -2.737 1.783 -3.137; H -1.629 2.636 -2.053; H -1.181 2.365 -3.743; H -2.478 0.589 -0.813; H -1.996 -1.051 -1.375; F -0.522 1.761 0.002; F -1.011 -1.329 0.811; F 1.665 0.631 -0.510; F 0.530 -1.416 -1.046; F 0.396 0.299 1.762"}}, {"species": "MoF5", "name": "molybdenum pentafluoride", "formula": "F5Mo", "spin": "doublet", "⟨S²⟩_in_ωB97M-V": 0.752, "starts_relaxed": {"by the learned potential": 16, "by DFT, until clearly higher": 6}, "in_PBE0-D3(BJ)": {"bonds_to_the_centre": [{"ligand": "F", "count": 2, "distances_Å": {"Mo–F": 1.809}, "bond_order": 0.88, "relaxed_force_constant_N_per_m": 308, "ligand's_intrinsic_charge_e": -0.41}, {"ligand": "F", "count": 2, "distances_Å": {"Mo–F": 1.863}, "bond_order": 0.75, "relaxed_force_constant_N_per_m": 431, "ligand's_intrinsic_charge_e": -0.48}, {"ligand": "F", "count": 1, "distances_Å": {"Mo–F": 1.789}, "bond_order": 0.9, "relaxed_force_constant_N_per_m": 513, "ligand's_intrinsic_charge_e": -0.38}], "angles_degrees": {"F–Mo–F": [89, 90, 91, 111, 124, 178]}, "centre's_charge_e": {"intrinsic": 2.16, "Bader": 2.9}, "centre's_intrinsic_spin_population": 0.84, "dipole_moment_D": 0.72, "highest_filled_level_eV": -8.03, "orbital_gap_eV": 3.21, "zero_point_energy_kJ_per_mol": 29.0, "entropy_at_298_K_J_per_mol_K": 363, "strongest_harmonic_infrared_bands_[cm⁻¹,km/mol]": [[218, 48], [236, 8], [660, 242], [703, 349], [776, 226]], "atoms_Å": "Mo 0.000 0.000 0.000; F -1.335 -0.711 -0.993; F 1.244 -0.888 -1.066; F 0.786 1.570 -0.342; F -1.269 0.837 1.077; F 0.437 -1.081 1.383"}}, {"species": "iBu", "name": "isobutyl radical", "formula": "C4H9", "smiles": "[CH2]C(C)C", "spin": "doublet", "⟨S²⟩_in_ωB97M-V": 0.753}], "run_times": ["search over shapes, conformers and spins, with the learned potential OrbMol-v2, 3 runs (6 to 19 atoms): 18 to 126 s each on 4 vCPUs (AMD EPYC, Intel Xeon).", "PBE0-D3(BJ) relaxations and vibrations, in the DFT code (19 atoms): 816 s on 8 vCPUs (AMD EPYC).", "single points in four functionals, with PBE0's charges and bond orders, in the DFT code, 2 runs (19 atoms): 279 to 563 s each on 8 vCPUs (AMD EPYC, Intel Xeon).", "PBE0-D3(BJ) relaxations and vibrations, in the DFT code, 2 runs (6 to 13 atoms): 43 to 1,062 s each on 4 vCPUs (AMD EPYC).", "single points in four functionals, with PBE0's charges and bond orders, in the DFT code, 4 runs (6 to 13 atoms): 35 to 119 s each on 4 vCPUs (AMD EPYC).", "PBE0 single points without and with spin–orbit coupling, in the DFT code (19 atoms): 29 s on 8 vCPUs (AMD EPYC).", "CCSD(T) in a triple-zeta basis, and MP2 in a quadruple-zeta one, in the DFT code (19 atoms): 28 s on one H200.", "PBE0 single points without and with spin–orbit coupling, in the DFT code, 2 runs (6 to 13 atoms): 27 to 39 s each on 4 vCPUs (AMD EPYC).", "CCSD(T) in a triple-zeta basis, and MP2 in a quadruple-zeta one, in the DFT code, 2 runs (6 to 13 atoms): 80 to 428 s each on 8 vCPUs (AMD EPYC).", "PBE0-D3(BJ) single points of the two unrelaxed fragments, in the DFT code (6 atoms): 15 s on 8 vCPUs (AMD EPYC).", "ωB97M-V relaxation and vibrations, in the DFT code (19 atoms): 260 s on 16 vCPUs (AMD EPYC).", "ωB97M-V relaxation and vibrations, in the DFT code, 2 runs (6 to 13 atoms): 169 to 554 s each on 8 vCPUs (AMD EPYC, Intel Xeon)."]}